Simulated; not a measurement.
{"formula": "Ba2YCu4O8", "space_group": "Cmmm", "property": "relaxed structure and ground state", "method": {"name": "B3LYP", "program": "dft", "in_general": "The crystal is relaxed with density functional theory in a plane-wave PAW code, using B3LYP, a hybrid functional that was fitted to molecules, with a fifth of exact exchange, with spin. DFT starts from a learned potential's guess (PET-MAD or PET-OMat) where that lies near the starting structure, and from the starting structure too where the guess goes far. A few collinear magnetic orders are tried wherever a moment survives, and the relaxation keeps the starting symmetry unless such an order lowers it. All this is at 0 K, for perfectly ordered crystals, without zero-point energy, spin–orbit coupling, a Hubbard U or long-range dispersion forces. Here r²SCAN relaxes each crystal first and searches its magnetic orders. B3LYP then relaxes it again on a coarser k-mesh, and its energy is corrected to the usual mesh by the change that r²SCAN shows between the two. In HSE06, where we tested it, that leaves an error of about 2 meV per atom in an insulator, and up to 20 in a metal. Where both functionals give a crystal no moments and a gap of over 0.15 eV, and r²SCAN shows that the coarser mesh displaces its structure, that is corrected in the same way."}, "notes": ["B3LYP began from r²SCAN's result, and ran on a coarser k-mesh. Its energy is corrected to the usual mesh by the change that r²SCAN shows between the two, which in a metal leaves it uncertain by 5 to 20 meV per atom."], "caution": "Some of these results are doubtful; see the notes after them.", "structure": {"cell": {"a": 3.877, "b": 28.004, "c": 3.902}, "sites": [["Ba", "4i", 0, 0.1332, 0], ["Y", "2a", 0, 0, 0], ["Cu", "4j", 0, 0.2866, 0.5], ["Cu", "4j", 0, 0.4412, 0.5], ["O", "4i", 0, 0.4484, 0], ["O", "4j", 0, 0.0512, 0.5], ["O", "4j", 0, 0.2196, 0.5], ["O", "4j", 0, 0.3517, 0.5]], "relaxed_in": "B3LYP", "starting_structure": "a measured one from the Crystallography Open Database", "before_relaxation": {"space_group": "Cmmm", "cell": {"a": 3.871, "b": 27.231, "c": 3.84}, "sites": [["Ba", "4i", 0, 0.135, 0], ["Y", "2a", 0, 0, 0], ["Cu", "4j", 0, 0.287, 0.5], ["Cu", "4j", 0, 0.4386, 0.5], ["O", "4i", 0, 0.4475, 0], ["O", "4j", 0, 0.0521, 0.5], ["O", "4j", 0, 0.2182, 0.5], ["O", "4j", 0, 0.3544, 0.5]]}}, "values": {"volume_Å3_per_atom": 14.12, "density_g_per_cm3": 5.85, "formation_energy_eV_per_atom": -1.836, "band_gap_eV": 0.0, "magnetic_order": "ferrimagnetic", "net_spin_moment_μB_per_formula_unit": 0.33, "largest_atomic_spin_moment_μB": 0.63}, "measured": ["Measured at 295 K: a = 3.871 Å, b = 27.231 Å and c = 3.840 Å (Lightfoot et al., Acta Crystallographica C, 1991; COD 1000031). The relaxed volume is 4.7% larger. In the measured cell, the relaxed fractional coordinates put every atom within 0.08 Å of its measured place."], "notes_on_the_results": {"notes": ["Relaxed Ba₂YCu₄O₈: space group Cmmm, 15 atoms in the primitive cell, 14.12 Å³ per atom, 5.85 g/cm³", "Neighbours: Ba has 10 O at 2.78 to 3.11 Å. Y has 8 O at 2.42 Å [YO₈ cube]. Cu1 has 4 O (1 at 1.82, 1 at 1.88 and 2 at 1.95 Å) [CuO₄ square, angles 85 to 95°]. Cu2 has 5 O (2 at 1.95, 2 at 1.96 and 1 at 2.51 Å) [CuO₅ square pyramid]. O1 and O2 have 2 Cu at 1.95 to 1.96 Å (167 to 168° apart), 2 Y at 2.42 Å and 2 Ba at 3.00 to 3.01 Å. O3 has 3 Cu (1 at 1.88 and 2 at 1.95 Å) and 2 Ba at 3.11 Å. O4 has 2 Cu at 1.82 and 2.51 Å (180° apart) and 4 Ba at 2.78 Å. The shortest Cu–Cu distance is 2.82 Å, Y–Cu 3.21 Å, Ba–Cu 3.45 Å, Ba–Y 3.73 Å, Ba–Ba 3.88 Å and Y–Y 3.88 Å.", "Formation energy: −1.836 eV per atom, from bcc Ba (space group Im-3m), hcp Y (space group P6_3/mmc, antiferromagnetic in the lowest state that our search found in B3LYP, unlike the real metal), fcc Cu (space group Fm-3m) and O₂ molecules.", "Magnetism: ferrimagnetic, with a net moment of 0.33 μB per formula unit (μ₀M = 0.018 T). Spins are parallel out to 3.29 Å, and opposed in all of the Cu2–Cu2 pairs at 3.88 Å and in all at 3.90 Å. The pairs that O bridges at over 140° are Cu–O–Cu at 3.88 to 4.33 Å (167 to 180°), all opposed. The moments within atomic spheres, whose radii are about 0.4 of each atom's shortest bond and so grow with it, are Cu1 0.36 and −0.08; Cu2 ±0.63 μB. This order is the lowest that a search in r²SCAN found from ten collinear starts. In r²SCAN itself, the best order with opposed spins lies 40 meV per magnetic atom below parallel spins.", "This order shifts atoms by up to 0.03 Å, which is averaged out in the structure above. Before that averaging, half of Cu2 has 5 O (2 at 1.95, 2 at 1.96 and 1 at 2.54 Å) and half has 5 O (2 at 1.95, 2 at 1.96 and 1 at 2.47 Å); half of Cu1 has 4 O at 1.82 to 1.93 Å and half has 4 O (1 at 1.83, 1 at 1.89 and 2 at 1.97 Å).", "r²SCAN had relaxed the crystal to 13.43 Å³ per atom.", "Band gap (B3LYP): none, so it is a metal. The run keeps the crystal's symmetry, so it would miss a gap that needs orbitals or charges to order."]}, "run_times": {"this_calculation": ["r²SCAN single point, 11 runs (15 atoms): from 17 s (120 k-points, spin-polarised, light settings) to 45 s (112 k-points, spin-polarised, light settings) on 4 vCPUs, summing to 5.0 min.", "r²SCAN single point, 16 runs (spin-polarised): from 9 s (15 atoms, 196 k-points, light settings) to 63 s (30 atoms, 242 k-points) on 16 vCPUs, summing to 8.6 min.", "r²SCAN relaxation, 3 runs (spin-polarised): from 14 s (15 atoms, 196 k-points, 5 steps) to 85 s (30 atoms, 242 k-points, 4 steps) on 16 vCPUs (AMD EPYC), summing to 2.0 min.", "r²SCAN single point (30 atoms, 60 k-points, spin-polarised, light settings): 2.4 min on 16 vCPUs (Intel Xeon).", "r²SCAN+U single point, 13 runs: from 9 s (15 atoms, 112 k-points, light settings) to 52 s (30 atoms, 16 k-points, spin-polarised, light settings) on 4 vCPUs (AMD EPYC), summing to 5.3 min.", "r²SCAN+U single point, 23 runs (spin-polarised): from 12 s (30 atoms, 60 k-points, light settings) to 1.9 min (30 atoms, 98 k-points, light settings) on 16 vCPUs, summing to 14 min.", "r²SCAN+U search for the lowest filling of the orbitals, 2 runs (spin-polarised, light settings): 37 s (30 atoms, 9 k-points) and 2.5 min (15 atoms, 20 k-points) on 4 vCPUs (AMD EPYC).", "B3LYP single point, 6 runs (30 atoms, 30 k-points, spin-polarised): 5.2 to 37 min each on 32 vCPUs, summing to 95 min.", "B3LYP single point, 2 runs (15 atoms, 60 k-points, spin-polarised): 5.1 to 6.8 min each on 16 vCPUs (AMD EPYC).", "PBEsol+U single point, 5 runs (spin-polarised): from 15 s (15 atoms, 20 k-points) to 27 s (30 atoms, 9 k-points) on 4 vCPUs (AMD EPYC), summing to 1.8 min.", "PBEsol+U search for the lowest filling of the orbitals, 2 runs (30 atoms, 9 k-points, spin-polarised, light settings): 50 s to 6.8 min each on 4 vCPUs (AMD EPYC).", "B3LYP relaxation (30 atoms, 30 k-points, spin-polarised, 8 steps): 65 min on 32 vCPUs (Intel Xeon).", "B3LYP relaxation (15 atoms, 60 k-points, spin-polarised, 10 steps): 24 min on 16 vCPUs (AMD EPYC).", "Together these used 104 vCPU-hours."]}}